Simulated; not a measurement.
{"formula": "PtCrTaO6", "space_group": "P4_2nm", "property": "piezoelectric response", "method": {"name": "PBEsol+U (U = 2.8 eV on Cr), from the Berry phases and stresses of strained cells, the Born charges and the vibrations at Γ, at 0 K, in its magnetic order and averaged over that order's domains", "program": "dft", "known_error": "In our tests of r²SCAN on three crystals like wurtzite, d₃₃ was 2 to 20% from the measured one, and a soft crystal's coefficients, or those whose electrons' and atoms' parts largely cancel, can be much further off; none of those tests was in PBEsol+U."}, "notes": ["The coefficients are the independent ones of one structural domain, in Voigt's notation, with x along a and y in the plane of a and b. e is for a held strain, and d for a free crystal.", "The values leave out spin–orbit coupling.", "The remaining notes are on the crystal's structure and ground state.", "In our tests on oxides, the gap in r²SCAN with a U missed measured ones by 0.5 eV on average, and was about as often too wide as too narrow.", "r²SCAN+U can choose the wrong magnetic order, or give one to a crystal that really has none."], "caution": "Some of these results are doubtful; see the notes after them.", "values": {"largest_longitudinal_e_C_per_m2": 0.6, "largest_longitudinal_d_pC_per_N": 1.5, "largest_shear_d_pC_per_N": 1.2, "size_of_hydrostatic_d_pC_per_N": 1.2, "largest_longitudinal_g_mV_m_per_N": 9.0, "largest_thickness_coupling_k2_percent": 0.5, "largest_shear_thickness_coupling_k2_percent": 0.1, "largest_clamped_film_e31f_C_per_m2": 0.09, "largest_harvesting_figure_GPa": 0.1, "e_C_per_m2": {"e15": -0.07, "e31": -0.2, "e33": -0.6}, "d_pC_per_N": {"d15": -0.7, "d31": 0.1, "d33": -1.5}, "elastic_constants_GPa": {"C11": 286, "C12": 230, "C13": 179, "C33": 425, "C44": 100, "C66": 228}}, "structure": {"cell": {"a": 4.622, "c": 9.184}, "sites": [["Pt", "2a", 0, 0, 0], ["Cr", "2a", 0, 0, 0.3341], ["Ta", "2a", 0, 0, 0.6657], ["O", "4c", 0.1934, 0.1934, 0.1695], ["O", "4c", 0.1952, 0.1952, 0.5031], ["O", "4c", 0.1972, 0.1972, 0.8291]], "relaxed_in": "r²SCAN+U (U = 1 eV on Cr)", "starting_structure": "a calculated one from the Alexandria database"}, "ground_state": {"method": "r²SCAN+U", "program": "dft", "energy_above_hull_meV_per_atom": 13, "magnetic_order": "antiferromagnetic"}, "notes_on_the_results": {"notes": ["Perturbation theory here doesn't take r²SCAN+U with spin, so the crystal was relaxed again in PBEsol+U, with a U of 2.8 eV on Cr. These results are for that crystal, and the structure that is given is the one from which it began. The new cell is 0.6% smaller, and its gap on the k-mesh is 0.98 eV. Part of any difference from a crystal whose values are in another functional is then the functional's.", "The longitudinal e is largest in size along c, at −0.60 C/m². Of that, −0.05 comes from the electrons with the atoms held, and −0.55 from the atoms' shifts, to which the vibration at 196 cm⁻¹ (59% Ta and 32% Pt, by kinetic energy) gives −0.53.", "A plate's most nearly longitudinal thickness vibration has a coupling k² of up to 0.5%, with the plate's normal along c. Along it, the static permittivity with the cell held is 19.3, and the stiffness against stretching is 425 GPa. A shear thickness vibration's k² is up to 0.1%, with the normal along (x, y, z) = (0.52, 0.52, 0.68).", "In a film that its substrate holds in the plane, the transverse coefficient e₃₁,f, which is the charge on its faces for a stretch in the plane, is up to 0.09 C/m² in size, with the film's normal along (x, y, z) = (0.87, 0.00, 0.49). The harvesting figure e₃₁,f²/ε is up to 0.1 GPa, with the normal along (x, y, z) = (0.87, 0.00, 0.48), where the film's relative permittivity is 16.8.", "In size, the largest longitudinal d is 1.5 pC/N, along c. The largest voltage coefficient g of a plate with electrodes on its faces, which is d over the free crystal's permittivity, both along its normal, is 9.0 mV m/N, along c. The largest shear coefficient of any cut is 1.2 pC/N in size, with the field along any direction 42° from c, and the shear in a plane that contains the field. The hydrostatic coefficient, which is the polarisation that an equal pressure on all sides gives, is 1.2 pC/N in size. For a field along the polar axis, in whichever sense gives the larger result, the least of the three principal strain coefficients is −0.2 pC/N. That is no further from zero than its error of 0.8 pC/N, so its sign isn't settled."]}, "run_times": {"this_property": ["PBEsol+U single point (36 atoms, 24 k-points, spin-polarised): 59 s on 4 vCPUs (Intel Xeon).", "PBEsol+U single point, 2 runs (36 atoms, 96 k-points, spin-polarised): 51 to 90 s each on 16 vCPUs (AMD EPYC).", "PBEsol+U relaxation (36 atoms, 60 k-points, spin-polarised, 6 steps): 2.4 min on 16 vCPUs (Intel Xeon).", "PBEsol+U single point with band energies, 3 runs (36 atoms, 96 k-points, spin-polarised): from 2.6 min (bands at 15 k-points) to 4.3 min (bands at 86 k-points) on 16 vCPUs, summing to 9.5 min.", "PBEsol+U DFPT Γ-point phonons, permittivity and Born charges with their ground state (36 atoms, 72 k-points, 288-point k-mesh for the field's response in a reduced basis, spin-polarised): 81 min on 32 vCPUs (AMD EPYC).", "PBEsol+U single point with Berry-phase polarisation, 9 runs (36 atoms, 112 k-points, spin-polarised): 4.3 to 8.8 min each on 16 vCPUs (AMD EPYC), summing to 53 min.", "Together these used 61 vCPU-hours."]}}